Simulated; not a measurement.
{"property": "XPS core-level shifts at a defect", "host": "diamond", "formula": "C", "space_group": "Fd-3m", "defect": "Al on a site of C next to Be on a site of C", "symbol": "Al_C–Be_C(-1)", "charge": -1, "series": ["Core-level shifts of Al in diamond", "Core-level shifts of Be in diamond", "Core-level shifts of the host's atoms around a guest on a site of C next to Be on a site of C in diamond"], "method": "Every value is calculated by DFT, and not measured, in the plane-wave PAW program VASP 6.6.1. The cell has 216 sites, on a lattice from r²SCAN in our DFT code, with one mean-value k-point, a cutoff of 410 eV and the PAW files Al_GW, Be_GW and C. The start is the lowest state of this charge in an earlier search of many sites, shapes and spins, in r²SCAN and HSE06. Its relaxation is in the meta-GGA r²SCAN, as a closed shell. That state's bonds, charges and core levels are used to choose at most three atoms, within 5.5 Å of the defect. On that structure, r²SCAN, the screened hybrid HSE06 and the GGA PBEsol give each one's binding energy as the difference of two total energies (ΔSCF), without and with a whole core hole. Its electron leaves the cell, the valence electrons relax, and the atoms and the other core electrons are held. The hole has no spin, and there is no spin–orbit coupling. Such an energy holds a constant of the PAW file, so only its shift is given, from a reference in the same supercell. Our own code aligns each cell with the perfect one by its far atoms' core levels, and takes out the potential of a charged defect's images, as Kumagai and Oba's point charges (Phys. Rev. B 89, 195205) in the crystal's calculated static permittivity. The warm-ups start from neutral atoms' density, which in a charged cell draws a harmless warning from VASP's mixer (BRMIX).", "definitions": "A positive shift is to a higher binding energy. It's that between two peaks of one sample, with one Fermi level, in the limit of few defects. A defect that moves the Fermi level also moves all the peaks together, which isn't counted. A charged defect's own potential is counted, with no screening by free carriers or by a nearby defect of the other sign. The initial-state part is from the Kohn–Sham core level in the ground state, and the screening part is the rest, which is negative where the electrons screen the hole better than at the reference. The final state is the one that an SCF with a closed shell reached, and there are no satellites, widths or intensities. Few atoms lie beside a dilute defect, so a shift doesn't show that its peak could be seen. A small v is a vacancy.", "lab_check": "This method missed its lab check, whose mark was a mean miss of 25%. On 36 shifts of a host's atom with one or two known bonds changed, r²SCAN's mean miss was 0.63 eV, or 56% of the measured shifts' mean size (59% in HSE06 and 52% in PBEsol). Of the 34 that were measured at 0.3 eV or more, it gave 33 the right sign and 1 almost no shift, but it gave the smaller shift of Si–H in silicon the wrong sign. All are lines of O, C, Si, Ge or As, so no metal's line was checked, and none was measured at a lone defect in a bulk crystal. They are of the same bond at a surface, at an interface or in a film, where its strain, screening and charge differ. Our shift was too large in 13 of the 14 where our defect was charged (mostly O–H), and too small in 15 of the 22 where it was neutral. On 6 shifts between two forms of a guest, mostly in heavily doped or implanted samples, r²SCAN's mean miss was 2.55 eV (89%), with every sign right. Most of that miss is from two shifts in SiO₂ between forms of opposite charge, which it made about 2.5 times too large.", "known_error": "In our tests in r²SCAN, a cell about twice as large moved 35 shifts at 16 charged defects by a mean 0.02 eV (1.5% of their mean size) and at most 0.08, and 12 shifts at 6 neutral ones by a mean 0.04 eV (6%) and at most 0.15, at a deep defect in silicon. A cutoff of 600 eV with harder PAW files for the light elements moved 20 shifts by a mean 0.01 eV (0.7%). Like atoms' core levels in the perfect cells differ by up to 0.04 eV, and mostly by under 0.01, so a shift of under 0.1 eV means little. Searching 61 defects again, with three times the random moves, found a lower state at 7 of their 183 stable charges (4%).", "notes": ["With one k-point, atoms that should be alike beside a deep defect in silicon can differ in their places and shifts, and the most shifted of them is the one given. This host has shown the same error.", "In our tests on a few gas molecules, the frozen core of this PAW file for Al put two Al 2p shifts a mean 0.15 eV (12%) off all-electron ΔSCF's in PySCF.", "For Be 1s, r²SCAN's initial-state shifts are rough, and so are its screening parts. The whole shifts aren't affected."], "lines": [{"line": "Al 2p", "atom": "Al1", "which": "the defect's own Al", "neighbours_in_r²SCAN": "6 C at 1.86 to 2.25 Å and 1 Be at 1.96 Å", "against": "the line of Al_C(-1) in the same crystal", "shift_eV": {"r²SCAN": 1.37, "HSE06": 1.42, "PBEsol": 1.25}, "agreement_between_methods": "The three methods agree on the sign. They span 0.17 eV, or 13% of their mean size.", "parts_in_r²SCAN_eV": {"initial_state": 1.41, "screening": -0.04}, "alignment_and_images_included_in_r²SCAN_eV": -0.01, "reference_sites_in_r²SCAN": [{"neighbours": "4 C at 1.77 Å"}]}, {"line": "Be 1s", "atom": "Be2", "which": "the defect's own Be", "neighbours_in_r²SCAN": "6 C at 1.62 to 1.93 Å and 1 Al at 1.96 Å", "against": "the line of Be_C(-2) in the same crystal", "shift_eV": {"r²SCAN": 5.55, "HSE06": 5.65, "PBEsol": 5.31}, "agreement_between_methods": "The three methods agree on the sign. They span 0.34 eV, or 6% of their mean size.", "parts_in_r²SCAN_eV": {"initial_state": 5.47, "screening": 0.08}, "alignment_and_images_included_in_r²SCAN_eV": 0.71, "reference_sites_in_r²SCAN": [{"neighbours": "4 C at 1.64 to 1.65 Å"}]}, {"line": "C 1s", "atom": "C7", "which": "the C whose bonds the defect changes most, or one of several such, which is on or near a site of its own, 1.9 Å from the nearest part of the defect", "neighbours_in_r²SCAN": "3 C at 1.51 to 1.52 Å and 1 Al at 1.86 Å", "against": "the line of C in the perfect crystal", "shift_eV": {"r²SCAN": -3.12, "HSE06": -3.18, "PBEsol": -3.03}, "agreement_between_methods": "The three methods agree on the sign. They span 0.15 eV, or 5% of their mean size.", "parts_in_r²SCAN_eV": {"initial_state": -3.2, "screening": 0.08}, "alignment_and_images_included_in_r²SCAN_eV": -0.56, "reference_sites_in_r²SCAN": [{"neighbours": "4 C at 1.54 Å"}]}], "structure_in_r²SCAN": {"shape": "One Al lies 0.41 Å from a 4-fold site of C, with 6 C at 1.86 to 2.25 Å and 1 Be at 1.96 Å. One Be lies 0.83 Å from a 4-fold site of C, with 6 C at 1.62 to 1.93 Å and 1 Al at 1.96 Å. Those two atoms are 1.96 Å apart.", "largest_force_eV_per_Å": 0.03, "triplet_above_the_closed_shell_at_this_structure_and_k_point_eV": 4.04, "nearest_and_most_shifted_atoms": {"columns": "atom, x, y and z (Å from the defect's middle), and initial-state shift (eV; Al 2p, Be 1s and C 1s) from its own site in the perfect crystal, or for one of the defect's own atoms from its reference", "rows": ["Al1 -0.565 -0.564 -0.564 +1.41", "Be2 0.565 0.565 0.565 +5.47", "C3 1.006 1.007 -0.926 -1.99", "C4 1.006 -0.926 1.007 -1.99", "C5 -0.926 1.008 1.008 -1.99", "C6 -1.757 -1.758 0.208 -3.20", "C7 -1.757 0.208 -1.758 -3.20", "C8 0.206 -1.758 -1.758 -3.20", "C9 1.882 1.882 0.053 +0.01", "C10 1.882 0.052 1.882 +0.01", "C11 0.052 1.882 1.882 +0.00", "C12 2.766 0.968 0.968 -0.08", "C13 0.967 2.766 0.969 -0.08", "C14 0.968 0.968 2.766 -0.08", "C15 -2.621 -0.825 1.019 -1.03", "C16 -2.621 1.019 -0.825 -1.03", "C17 -0.826 1.019 -2.621 -1.03", "C18 -0.825 -2.621 1.019 -1.03"]}, "references": {"Al_C(-1)": "One Al lies on a 4-fold site of C, with 4 C at 1.77 Å.", "Be_C(-2)": "One Be lies on a 4-fold site of C, with 4 C at 1.64 to 1.65 Å."}, "primitive_cell_Å": ["0.0000 1.7799 -1.7799", "-1.7799 -1.7799 0.0000", "0.0000 1.7799 1.7799"], "supercell_matrix": [[-3, 0, 3], [-3, 0, -3], [-3, -6, -3]], "nearest_image_Å": 10.7}, "run_times": ["r²SCAN relaxation in VASP, with core levels and a triplet's single point, 3 runs (216 atoms): 356 to 461 s each on 16 vCPUs (AMD EPYC, Intel Xeon).", "r²SCAN relaxation of the perfect cell in VASP, with core levels and Bader charges (216 atoms): 156 s on 16 vCPUs (AMD EPYC).", "r²SCAN single point in VASP, and its Bader charges in critic2 (216 atoms): 141 s on 16 vCPUs (AMD EPYC).", "r²SCAN single points without a core hole and with each, in VASP, from a semilocal warm-up, 4 runs (216 atoms): 164 to 361 s each on 16 vCPUs (AMD EPYC, Intel Xeon).", "HSE06 single point without a core hole, in VASP, from a semilocal warm-up, 4 runs (216 atoms): 328 to 385 s each on 16 vCPUs (AMD EPYC, Intel Xeon).", "HSE06 single point with a core hole, in VASP, from a semilocal warm-up, 6 runs (216 atoms): 225 to 462 s each on 16 vCPUs (AMD EPYC, Intel Xeon).", "PBEsol single points without a core hole and with each, in VASP, from a semilocal warm-up, 4 runs (216 atoms): 107 to 324 s each on 16 vCPUs (AMD EPYC, Intel Xeon).", "PBEsol single point without a core hole, in VASP, from a semilocal warm-up (216 atoms): 80 s on 16 vCPUs (AMD EPYC)."]}